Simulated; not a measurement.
{"formula": "LiCuCO3", "space_group": "P2_1/c", "property": "point defect", "of": {"defect": "Pm on Cu's site"}, "method": {"name": "DD-RSH-CAM supercell at one k-point, with the atoms held where r²SCAN left them after a search in PBEsol, and corrected for its size, with the 4f electrons of Pm held in the core, as many as Pm³⁺ has", "program": "VASP 6.6.1, with our DFT code for the band gap and the permittivities, and pydefect 0.10.1 for the correction", "known_error": "This sort of defect wasn't checked systematically, but donors' levels deeper than 0.1 eV were 0.4 eV from measured ones on average, and anion vacancies' 0.2 eV; any level at which the 4f shell of Pm gains or loses an electron is missing, and so is any charge that needs one."}, "notes": ["Charges from +2 to −2 were calculated, in a supercell of 144 atoms whose images lie 9.3 Å apart. There, at one mean-value k-point, away from Γ, VASP relaxed 21 defect structures with PBEsol, and then, with r²SCAN, the best at each charge that the defect held. A relaxation stops, often at its first step in the second functional, once it is predicted to gain under 4 meV more in the first or 8 meV in the second, and that gain is counted. One that runs out of steps may have up to 50 meV left. The size correction (after Kumagai and Oba) uses a static permittivity of 6.3 to 9.9 by axis.", "Only the nearest neighbours are listed, so longer bonds may be left out.", "The remaining notes are on the crystal's structure and ground state.", "r²SCAN binds monovalent Cu in oxides too weakly against divalent Cu and the metal, by about 0.1 eV for each Cu atom in our test against measurement. So it makes Cu₂O unstable against CuO and Cu, though the real one is stable.", "r²SCAN puts Cu's and Ag's filled d levels too high, so such a compound's gap is typically 0.8 to 1.5 eV too narrow, and can close."], "caution": "Some of these results are doubtful; see the notes after them.", "structure": {"cell": {"a": 4.636, "b": 3.035, "c": 16.637, "beta": 95.21}, "sites": [["Li", "4e", 0.1754, 0.2492, 0.0609], ["Cu", "4e", 0.2976, 0.67, 0.7225], ["C", "4e", 0.2844, 0.17, 0.3831], ["O", "4e", 0.142, -0.0033, 0.3202], ["O", "4e", 0.1524, 0.2425, 0.445], ["O", "4e", 0.4417, 0.7386, 0.6177]], "relaxed_in": "r²SCAN", "starting_structure": "a calculated one from the Alexandria database"}, "values": {"host_band_gap_eV": 5.53, "stable_charges": null, "transition_levels": [{"charges": "+2/+1", "above_valence_band_eV": 2.51, "below_conduction_band_eV": 3.03}, {"charges": "+1/0", "above_valence_band_eV": 2.67, "below_conduction_band_eV": 2.87}, {"charges": "0/-1", "above_valence_band_eV": null, "below_conduction_band_eV": null}, {"charges": "-1/-2", "above_valence_band_eV": null, "below_conduction_band_eV": null}]}, "ground_state": {"method": "r²SCAN", "program": "our DFT code", "energy_above_hull_meV_per_atom": 35, "magnetic_order": "none"}, "notes_on_the_results": {"notes": ["VASP then ran DD-RSH-CAM on five of the defect's structures and on the perfect cell, with the atoms held. Those are the states that were stable in r²SCAN or might become so, and the hybrid hasn't tested any other charge. The valence-band top is the perfect cell's highest level, moved by r²SCAN's step from its k-point to the true top, and the gap of 5.5 eV is DD-RSH-CAM's by our DFT code. DD-RSH-CAM's share of exact exchange falls from 100% at short range to 29% at long range, which is the inverse of the crystal's electronic permittivity, and is half way between at 0.3 Å. In our tests DD-RSH-CAM gives Cu₂O its measured gap, but makes those of CuCl, CuBr and CuI 0.5 to 0.8 eV too wide.", "The study in r²SCAN has these doubts. At a charge of −1, but for the move of the conduction-band bottom to HSE06's, electrons are bound hardly more deeply than in the perfect crystal, if at all, and may lie on the host. So that charge isn't counted. Whether a charge more negative than 0 is stable isn't known, since that turns on an energy that this method can't give. The hybrid ran only on its structures, so a level beside a charge of −1 isn't settled here either.", "As the Fermi level rises through the gap, the defect's charge seems to go from +2 to +1, then 0, then −1, then −2. (+2/+1) lies 2.51 eV above the valence-band top and 3.03 eV below the conduction-band bottom. (+1/0) lies 2.67 eV above the valence-band top and 2.87 eV below the conduction-band bottom. (0/−1) isn't settled, and came out 3.99 eV above the valence-band top and 1.54 eV below the conduction-band bottom. (−1/−2) isn't settled, and came out 4.03 eV above the valence-band top and 1.50 eV below the conduction-band bottom.", "Counting from the valence-band top, the study from r²SCAN's energies, in HSE06's gap of 3.6 eV, has (+2/+1) at 1.25 eV; (+1/0) at 1.31 eV; (0/−1) at 2.63 eV; (−1/−2) at 2.78 eV. That puts (+2/+1) 2.32 eV, (+1/0) 2.26 eV, (0/−1) 0.93 eV and (−1/−2) 0.78 eV below HSE06's conduction-band bottom. Not all of that study's levels are settled.", "At a charge of +2, it has 6 O at 2.25 to 2.68 Å, where Cu had 3 O at 1.91 to 2.33 Å, and lies 0.4 Å off the site, and one Cu atom has moved 0.8 Å away from the defect's site. At a charge of +1, with one unpaired electron and 69% of the atoms' spin on three Cu and one Pm, it has 6 O at 2.30 to 2.62 Å, 1 Cu at 2.77 Å and 1 C at 2.80 Å, where Cu had 3 O at 1.91 to 2.33 Å, 1 Cu at 2.52 Å and 1 C at 2.77 Å, and lies 0.6 Å off the site, and one Cu atom has moved 1.0 Å away from the defect's site. At a charge of 0, it has 6 O at 2.35 to 2.53 Å, 1 Cu at 2.76 Å and 2 C at 2.81 to 2.84 Å, where Cu had 3 O at 1.91 to 2.33 Å, 1 Cu at 2.52 Å and 1 C at 2.77 Å, and lies 0.9 Å off the site, and one Cu atom has moved 1.4 Å away from the defect's site. At a charge of −1, with one unpaired electron and 65% of the atoms' spin on three Cu and one Pm, it has 6 O at 2.36 to 2.54 Å, 2 C at 2.81 to 2.85 Å and 1 Cu at 2.82 Å, where Cu had 3 O at 1.91 to 2.33 Å, 1 Cu at 2.52 Å and 1 C at 2.77 Å, and lies 1.0 Å off the site, and one Cu atom has moved 1.6 Å away from the defect's site. At a charge of −2, it has 6 O at 2.28 to 2.59 Å, where Cu had 3 O at 1.91 to 2.33 Å, and lies 0.7 Å off the site, and one Cu atom has moved 1.1 Å away from the defect's site.", "At a charge of +2, DD-RSH-CAM leaves a force of 1.2 eV/Å, net of any in the perfect cell, on an atom, so that state might gain up to some tenths of an eV by relaxing.", "The 4f electrons of Pm are held in the core, so any band edge, level or trapping that they would bring is left out. Not every starting structure settled in the search for a distortion that traps an electron at a charge of +2, so a lower state at a charge of +1 may have been missed.", "The charge +1 is stable by only 0.08 eV, which is within this method's error, so it may not be stable at all.", "The remaining notes are on the crystal's structure and ground state.", "Learned potentials relaxed some other structures of this formula and put them higher, and DFT didn't calculate them, so one may still be lower."]}, "run_times": {"this_property": ["Our DFT code, r²SCAN DFPT permittivity and Born charges with their ground state (24 atoms, 70 k-points, further k-points of its own for the field's response): 38 s on 16 vCPUs (Intel Xeon).", "Our DFT code, RPA@r²SCAN dielectric matrix at one q-point with its ground state (24 atoms, 4 k-points, 973 empty bands, 150 eV screening cutoff): 28 s on 16 vCPUs (Intel Xeon).", "Our DFT code, DD-RSH-CAM single point (24 atoms, 50 k-points): 2.5 min on 16 vCPUs (Intel Xeon).", "Our DFT code, DD-RSH-CAM's screened stand-in single point with band energies (24 atoms, 50 k-points, bands at 1 k-point): 3.1 min on 16 vCPUs (Intel Xeon).", "Our DFT code, r²SCAN single point (24 atoms, 40 k-points): 17 s on 4 vCPUs (Intel Xeon).", "Our DFT code, HSE06 single point with band energies (24 atoms, 50 k-points, bands at 1 k-point): 60 s on 16 vCPUs (AMD EPYC).", "Our DFT code, r²SCAN single point with band energies (24 atoms, 100 k-points, bands at 4 k-points): 6 s on 16 vCPUs (AMD EPYC).", "Our DFT code, r²SCAN DFPT Γ-point phonons, permittivity and Born charges with their ground state (24 atoms, 70 k-points, further k-points of its own for the field's response): 49 s on 16 vCPUs (AMD EPYC).", "pydefect, finite-size charge corrections, 36 runs: 2 to 6 s each on 4 vCPUs, summing to 2.2 min.", "Its runs, timed or not, include those on the perfect crystal, and the semilocal search for the defect's structures."]}}